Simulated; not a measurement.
{"formula": "C8H6Br2O2", "space_group": "P2_1/c", "property": "band gap", "method": {"name": "HSE06, without phonons or spin–orbit coupling, but for the values that name the coupling", "program": "dft", "known_error": "In our tests on crystals of molecules or rare-gas atoms, HSE06's gap was 2 to 4.6 eV narrower than our G₀W₀'s and 3.8 narrower than one measured band gap, though 0.3 above one edge of absorption."}, "notes": ["Coordinates of k are in the reciprocal axes of the conventional cell."], "structure": {"cell": {"a": 4.836, "b": 25.358, "c": 8.155, "beta": 121.15}, "sites": [["C", "4e", 0.0233, 0.0799, 0.4422], ["C", "4e", 0.0447, 0.6553, 0.2538], ["C", "4e", 0.0759, 0.6318, 0.1108], ["C", "4e", 0.0811, 0.1281, 0.151], ["C", "4e", 0.0987, 0.1555, 0.9945], ["C", "4e", 0.1475, 0.052, 0.3486], ["C", "4e", 0.1761, 0.075, 0.2018], ["C", "4e", 0.309, 0.0422, 0.1083], ["H", "4e", 0.006, 0.0618, 0.5569], ["H", "4e", 0.1183, 0.6959, 0.2923], ["H", "4e", 0.1751, 0.6542, 0.0399], ["H", "4e", 0.2261, 0.0117, 0.3886], ["H", "4e", 0.2688, 0.1386, 0.9613], ["H", "4e", 0.4968, 0.5249, 0.6164], ["O", "4e", 0.3324, 0.0573, 0.9721], ["O", "4e", 0.3999, 0.5052, 0.6828], ["Br", "4e", 0.2159, 0.2298, 0.0487], ["Br", "4e", 0.3254, 0.6473, 0.744]], "relaxed_in": "r²SCAN+rVV10", "starting_structure": "a measured one from the Crystallography Open Database"}, "values": {"band_gap_eV": 4.01, "gap_type": "indirect", "valence_top_at": "zone-boundary point k = (0.5, 0, 0)", "conduction_bottom_at": "Γ", "least_direct_gap_eV": 4.08, "least_direct_gap_at": "Γ", "band_gap_with_spin_orbit_eV": 3.98}, "ground_state": {"method": "r²SCAN+rVV10", "program": "dft", "energy_above_hull_meV_per_atom": 226, "band_gap_eV": 3.23, "magnetic_order": "none"}, "notes_on_the_results": {"notes": ["The gap with spin–orbit coupling is HSE06's, less the 0.03 eV that the coupling takes from the gap in r²SCAN on this structure.", "The remaining notes are on the crystal's structure and ground state.", "Its volume ends 6% smaller than in the measured structure from which it began. The calculation leaves out thermal and zero-point expansion."]}, "run_times": {"this_property": ["HSE06 single point with band energies (72 atoms, 10 k-points, bands at 8 k-points): 46 s on 32 vCPUs (Intel Xeon).", "r²SCAN single point, 2 runs (72 atoms): 15 s (48 k-points) and 17 s (15 k-points) on 16 vCPUs.", "r²SCAN single point with band energies, 2 runs (72 atoms, 15 k-points): 19 s (bands at 73 k-points) and 25 s (bands at 22 k-points) on 16 vCPUs.", "r²SCAN+SOC single point with band energies (72 atoms, 15 k-points, with a search for the band edges over many further k-points): 26 s on 16 vCPUs (AMD EPYC).", "Together these used 52 vCPU-minutes.", "Of these, the runs added for a study of the band edges with spin–orbit coupling (methods run: r²SCAN, r²SCAN+SOC) used 27 vCPU-minutes.", "A calculation may also rest on runs that weren't added for it."]}}